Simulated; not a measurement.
{"material": "amorphous Ga₀.₉Dy₀.₁O₁.₅ on SiGe₃", "family": "amorphous insulators on silicon, germanium and other cubic channels", "design": {"channel": "SiGe3", "host": "Ga", "guest": "Dy", "share": 0.1, "nitrogen": 0}, "what": "one cell of amorphous Ga₀.₉Dy₀.₁O₁.₅", "formula": "Dy5Ga43O72", "method": "Quenched from the melt with the learned potential PET-MAD, which also gave the vibrations, and relaxed with its cell in r²SCAN (our DFT code). The gap with vibrations is from one snapshot, so its difference from the gap at rest is noisy. A gap is at Γ. It passes over one filled level for every 20 anions, and up to as many empty ones that are spread over fewer than ten atoms. The optical permittivity is from r²SCAN in VASP.", "check_against_measurements": {"summary": "This method failed its check, against internal photoemission from one group on 12 channels and photoemission from seven groups on silicon. Between channels, a change in the insulator's conduction edge over the channel's valence edge was 0.68 eV off (root mean square), where 0.5 was allowed and predicting no change gives 0.70. A change of insulator was 0.69 eV off for electrons, against 0.64, and 0.87 for holes, against 0.92. Without silica, both were about twice as far off as predicting no change. Against internal photoemission, the conduction edges of insulators other than silica lay 0.5 eV too low on silicon, on average, and 0.5 eV too high on germanium. Barriers for holes were 0.7 eV too high on average, and Al₂O₃'s and HfO₂'s on silicon 0.9 to 2.3 eV too high. Nine of the alloy channels weren't compared, SiGe among them. The channel's gap, which the barrier for electrons subtracts, is unchecked, as are the density, the permittivity and the bonds.", "properties": {}}, "known_limit": "Where our DFT code holds a lanthanide's 4f shell in the core, it uses pslibrary's PAW files with an added f projector. That projector was set by agreement with VASP, so a repeat in VASP isn't wholly independent.", "caveats": ["The learned potential treated Dy as Y. DFT has Dy with its 4f shell in the core, so the edges leave out any 4f levels.", "By our own rule, a cell is partly crystallised if its cations' strongest Bragg peak is over half a perfect crystal's. Glassy ones have 0.15 to 0.4 of it, and some lie between.", "The hybrid's gaps of these glasses can miss those of real films by about 2 eV either way. Silica's is 9.9 eV against a measured 8.9 (Afanas'ev and Stesmans, 2000)."], "quench_ps": 14.7, "partly_crystallised": false, "density_g_cm3": 5.692, "optical_permittivity_zz": 3.562, "gap_ev": {"r2scan": 2.77, "hse06": 3.902, "dielectric_dependent_pbe0": 4.946, "dielectric_dependent_pbe0_with_vibrations": 4.671}, "cations": {"Dy": {"anions_around": 7.8, "median_bond_angstrom": 2.392}, "Ga": {"anions_around": 4.488, "median_bond_angstrom": 1.881}}, "largest_force_left_ev_angstrom": 0.035, "structure_from_learned_potential": {"lattice_angstrom": [[11.32, 0.0, 0.0], [0.0, 11.32, 0.0], [0.0, 0.0, 11.32]], "sites_fractional": [["O", 0.639, 0.6644, 0.3026], ["O", 0.4202, 0.8271, 0.8882], ["O", 0.2491, 0.6763, 0.1475], ["O", 0.5244, 0.4245, 0.3366], ["Ga", 0.2248, 0.2619, 0.7366], ["O", 0.3617, 0.5488, 0.9906], ["Ga", 0.4148, 0.4797, 0.6693], ["O", 0.526, 0.8004, 0.4899], ["Dy", 0.7077, 0.0367, 0.2079], ["O", 0.7907, 0.8867, 0.0991], ["O", 0.3354, 0.175, 0.646], ["O", 0.1102, 0.6237, 0.3589], ["Ga", 0.1871, 0.7926, 0.9724], ["O", 0.9932, 0.3825, 0.4099], ["Ga", 0.9468, 0.9177, 0.3156], ["O", 0.5662, 0.9505, 0.0988], ["Ga", 0.0147, 0.9027, 0.7909], ["Dy", 0.3165, 0.9963, 0.7679], ["Ga", 0.4043, 0.7139, 0.2044], ["Ga", 0.3851, 0.8545, 0.432], ["Ga", 0.7265, 0.6459, 0.6096], ["O", 0.2074, 0.5862, 0.6057], ["Ga", 0.2552, 0.6026, 0.4506], ["Ga", 0.9768, 0.6404, 0.7664], ["O", 0.8207, 0.2837, 0.271], ["Ga", 0.9257, 0.195, 0.1772], ["Ga", 0.4635, 0.1159, 0.2877], ["O", 0.7339, 0.0522, 0.8188], ["Dy", 0.3001, 0.2233, 0.0283], ["O", 0.5125, 0.0178, 0.7205], ["O", 0.387, 0.8639, 0.2688], ["Ga", 0.7936, 0.7066, 0.3319], ["O", 0.9292, 0.7695, 0.8548], ["O", 0.3984, 0.2181, 0.4047], ["O", 0.9495, 0.0269, 0.701], ["O", 0.5864, 0.0361, 0.37], ["Ga", 0.6512, 0.8099, 0.0629], ["Ga", 0.2549, 0.509, 0.121], ["O", 0.3829, 0.0081, 0.4708], ["O", 0.3364, 0.8202, 0.6604], ["O", 0.1721, 0.9988, 0.6002], ["O", 0.1798, 0.6584, 0.8619], ["Ga", 0.102, 0.7329, 0.2271], ["Ga", 0.8699, 0.09, 0.903], ["O", 0.8501, 0.5483, 0.2742], ["O", 0.0548, 0.7636, 0.0651], ["O", 0.8175, 0.1695, 0.0438], ["O", 0.9048, 0.0562, 0.2495], ["O", 0.7636, 0.888, 0.3331], ["O", 0.9948, 0.9298, 0.4705], ["O", 0.061, 0.2413, 0.1104], ["Ga", 0.67, 0.368, 0.5934], ["Ga", 0.6362, 0.9138, 0.7586], ["O", 0.1871, 0.4065, 0.9821], ["O", 0.5764, 0.1997, 0.202], ["O", 0.6995, 0.9671, 0.5984], ["O", 0.8092, 0.6063, 0.7443], ["O", 0.9658, 0.9713, 0.9415], ["O", 0.9083, 0.2486, 0.8378], ["Ga", 0.0264, 0.0742, 0.5507], ["Ga", 0.7861, 0.5314, 0.1248], ["Ga", 0.6474, 0.3292, 0.2725], ["Ga", 0.1221, 0.8501, 0.532], ["O", 0.6193, 0.7459, 0.6944], ["Ga", 0.5647, 0.4256, 0.9853], ["O", 0.0619, 0.7692, 0.668], ["Dy", 0.551, 0.1989, 0.8246], ["O", 0.68, 0.289, 0.4424], ["O", 0.1332, 0.1731, 0.4477], ["O", 0.3165, 0.3727, 0.1841], ["O", 0.6708, 0.819, 0.8948], ["O", 0.0862, 0.4992, 0.1669], ["O", 0.9387, 0.7612, 0.2705], ["O", 0.4182, 0.0823, 0.9308], ["Ga", 0.3724, 0.3668, 0.3355], ["O", 0.523, 0.3603, 0.6717], ["Ga", 0.8108, 0.3122, 0.9559], ["Ga", 0.4563, 0.6698, 0.9242], ["Ga", 0.9526, 0.3603, 0.7169], ["Ga", 0.2268, 0.7077, 0.7086], ["O", 0.2917, 0.4088, 0.7525], ["O", 0.2544, 0.4234, 0.4366], ["O", 0.6585, 0.5251, 0.5303], ["Ga", 0.2587, 0.9528, 0.208], ["Ga", 0.2506, 0.5094, 0.8716], ["O", 0.0904, 0.2958, 0.6438], ["Ga", 0.4354, 0.9401, 0.0059], ["O", 0.4022, 0.6183, 0.7658], ["Ga", 0.7964, 0.0914, 0.6552], ["O", 0.8397, 0.379, 0.6012], ["O", 0.7801, 0.6652, 0.0311], ["O", 0.2127, 0.1659, 0.8597], ["Ga", 0.2729, 0.1161, 0.5048], ["Ga", 0.6762, 0.872, 0.4674], ["O", 0.3312, 0.0969, 0.1932], ["Ga", 0.1278, 0.3345, 0.486], ["O", 0.5139, 0.7151, 0.0841], ["O", 0.1221, 0.8963, 0.2658], ["Ga", 0.0438, 0.3905, 0.0543], ["O", 0.59, 0.5695, 0.9057], ["O", 0.3882, 0.6159, 0.3331], ["Ga", 0.8493, 0.2929, 0.4424], ["O", 0.1695, 0.8881, 0.8394], ["Ga", 0.9117, 0.8237, 0.0147], ["O", 0.6753, 0.2045, 0.6589], ["O", 0.888, 0.4315, 0.0314], ["O", 0.0189, 0.489, 0.7894], ["Ga", 0.5451, 0.575, 0.4039], ["O", 0.2799, 0.9015, 0.0557], ["Ga", 0.721, 0.6631, 0.8711], ["Dy", 0.5408, 0.1213, 0.5396], ["O", 0.2426, 0.779, 0.452], ["O", 0.4505, 0.3178, 0.9534], ["O", 0.8859, 0.1531, 0.5226], ["Ga", 0.4671, 0.7241, 0.6383], ["O", 0.6576, 0.4304, 0.1259], ["O", 0.4366, 0.585, 0.5435], ["O", 0.7879, 0.7405, 0.4977], ["O", 0.6721, 0.3379, 0.8909], ["Ga", 0.0058, 0.5102, 0.3094]]}, "structure_after_r2scan": {"lattice_angstrom": [[11.345, -0.118, 0.264], [-0.118, 11.293, 0.237], [0.264, 0.237, 11.311]], "sites_fractional": [["O", 0.6365, 0.6641, 0.3002], ["O", 0.4578, 0.8394, 0.8739], ["O", 0.2495, 0.6765, 0.1447], ["O", 0.5237, 0.4242, 0.341], ["Ga", 0.2221, 0.264, 0.7325], ["O", 0.3788, 0.5532, 0.997], ["Ga", 0.4283, 0.4704, 0.6682], ["O", 0.5198, 0.8059, 0.489], ["Dy", 0.7098, 0.0412, 0.212], ["O", 0.789, 0.8856, 0.1057], ["O", 0.3267, 0.1712, 0.6368], ["O", 0.1056, 0.6203, 0.36], ["Ga", 0.1874, 0.7864, 0.9725], ["O", 0.9914, 0.3741, 0.4028], ["Ga", 0.9447, 0.9166, 0.3163], ["O", 0.5712, 0.964, 0.0907], ["Ga", 0.0092, 0.8998, 0.7948], ["Dy", 0.3124, 0.0053, 0.7708], ["Ga", 0.4032, 0.7088, 0.1992], ["Ga", 0.3864, 0.8542, 0.4209], ["Ga", 0.7136, 0.651, 0.6146], ["O", 0.1976, 0.5911, 0.6117], ["Ga", 0.247, 0.6004, 0.4537], ["Ga", 0.9702, 0.6386, 0.7551], ["O", 0.819, 0.2729, 0.2696], ["Ga", 0.9305, 0.1963, 0.173], ["Ga", 0.4525, 0.1113, 0.2982], ["O", 0.7264, 0.0645, 0.8312], ["Dy", 0.2972, 0.2264, 0.027], ["O", 0.5065, 0.0261, 0.7118], ["O", 0.3909, 0.8588, 0.2573], ["Ga", 0.7851, 0.7119, 0.3354], ["O", 0.9297, 0.7571, 0.8612], ["O", 0.392, 0.2246, 0.4056], ["O", 0.9461, 0.0223, 0.7017], ["O", 0.5928, 0.0399, 0.3934], ["Ga", 0.6512, 0.8241, 0.0579], ["Ga", 0.2549, 0.5098, 0.1187], ["O", 0.3652, 0.0122, 0.427], ["O", 0.3338, 0.8198, 0.6667], ["O", 0.1699, 0.9941, 0.5948], ["O", 0.196, 0.657, 0.8679], ["Ga", 0.1003, 0.7324, 0.2282], ["Ga", 0.8635, 0.0873, 0.9088], ["O", 0.8459, 0.5451, 0.2798], ["O", 0.0541, 0.7608, 0.0687], ["O", 0.8175, 0.1675, 0.0502], ["O", 0.9103, 0.0535, 0.2428], ["O", 0.7629, 0.894, 0.336], ["O", 0.995, 0.9267, 0.4677], ["O", 0.0662, 0.2466, 0.1005], ["Ga", 0.6796, 0.3693, 0.5961], ["Ga", 0.6072, 0.8992, 0.7621], ["O", 0.1985, 0.4157, 0.9805], ["O", 0.5751, 0.1951, 0.215], ["O", 0.7043, 0.9505, 0.6183], ["O", 0.8068, 0.6138, 0.7383], ["O", 0.9574, 0.9654, 0.9407], ["O", 0.912, 0.2472, 0.8419], ["Ga", 0.02, 0.068, 0.5482], ["Ga", 0.7904, 0.5283, 0.1312], ["Ga", 0.6455, 0.327, 0.2767], ["Ga", 0.122, 0.8506, 0.5258], ["O", 0.6014, 0.7407, 0.6978], ["Ga", 0.5707, 0.4267, 0.9884], ["O", 0.056, 0.77, 0.6678], ["Dy", 0.5639, 0.1967, 0.831], ["O", 0.6806, 0.2962, 0.4445], ["O", 0.1275, 0.1729, 0.4473], ["O", 0.3141, 0.3742, 0.1857], ["O", 0.6866, 0.8209, 0.8914], ["O", 0.0846, 0.4997, 0.1639], ["O", 0.9356, 0.7611, 0.2739], ["O", 0.416, 0.0867, 0.9252], ["Ga", 0.369, 0.3747, 0.3338], ["O", 0.5245, 0.3439, 0.6687], ["Ga", 0.815, 0.3127, 0.9591], ["Ga", 0.4772, 0.6738, 0.9197], ["Ga", 0.9509, 0.3602, 0.7166], ["Ga", 0.2134, 0.7132, 0.7097], ["O", 0.2968, 0.4064, 0.7507], ["O", 0.2498, 0.4259, 0.4394], ["O", 0.65, 0.5258, 0.5414], ["Ga", 0.265, 0.9485, 0.1985], ["Ga", 0.2826, 0.516, 0.869], ["O", 0.0896, 0.2986, 0.6443], ["Ga", 0.4438, 0.9452, 0.0001], ["O", 0.415, 0.6027, 0.7717], ["Ga", 0.7899, 0.0819, 0.6637], ["O", 0.845, 0.3779, 0.5989], ["O", 0.7945, 0.6651, 0.0376], ["O", 0.2136, 0.1664, 0.8603], ["Ga", 0.267, 0.115, 0.4984], ["Ga", 0.6689, 0.8911, 0.4726], ["O", 0.334, 0.0962, 0.1861], ["Ga", 0.1212, 0.3317, 0.4827], ["O", 0.5173, 0.7244, 0.0788], ["O", 0.1257, 0.8931, 0.2618], ["Ga", 0.0484, 0.3995, 0.0455], ["O", 0.6078, 0.5741, 0.9115], ["O", 0.3845, 0.6107, 0.3324], ["Ga", 0.8481, 0.2836, 0.4376], ["O", 0.1642, 0.8843, 0.838], ["Ga", 0.9092, 0.8134, 0.0238], ["O", 0.6786, 0.2019, 0.6563], ["O", 0.8904, 0.4297, 0.0353], ["O", 0.0056, 0.4883, 0.7924], ["Ga", 0.5419, 0.5729, 0.405], ["O", 0.2875, 0.8965, 0.0438], ["Ga", 0.7446, 0.6689, 0.8799], ["Dy", 0.5329, 0.1473, 0.5461], ["O", 0.2437, 0.7764, 0.4523], ["O", 0.4559, 0.3202, 0.9558], ["O", 0.88, 0.1448, 0.5214], ["Ga", 0.4565, 0.7205, 0.634], ["O", 0.6601, 0.4272, 0.1293], ["O", 0.4314, 0.5822, 0.5434], ["O", 0.7755, 0.7449, 0.4968], ["O", 0.6798, 0.3413, 0.8935], ["Ga", 0.0005, 0.5096, 0.3075]]}, "run_times": ["r²SCAN and HSE06 on the channel's crystal in our DFT code (8 atoms): 227 s on 16 vCPUs (AMD EPYC).", "melt, quench and vibrations of the glass with PET-MAD, 6 runs (120 atoms): 1,575 to 2,671 s each on 4 vCPUs (AMD EPYC, Intel Xeon).", "r²SCAN relaxation of the glass in our DFT code, 6 runs (120 atoms): 193 to 624 s each on 16 vCPUs (AMD EPYC, Intel Xeon).", "levels of the glass in our DFT code, once with HSE06 and twice with dielectric-dependent PBE0, 6 runs (120 atoms): 369 to 720 s each on 16 vCPUs (AMD EPYC).", "melt and quench of the insulator on the channel with PET-MAD, 10 runs (249 atoms): 960 to 1,653 s each on 16 vCPUs (AMD EPYC, Intel Xeon).", "r²SCAN relaxation of the stack in our DFT code, 10 runs (249 atoms): 240 to 558 s each on 16 vCPUs (AMD EPYC, Intel Xeon)."]}